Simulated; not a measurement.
{"formula": "Mg5PaN5", "space_group": "C2/m", "property": "effective masses", "method": {"name": "r²SCAN without spin–orbit coupling or phonons, as the bare bands' conductivity masses, averaged over each edge's carriers at 300 K", "program": "The DFT code and BoltzTraP2 26.3.1", "known_error": "We have no test on f bands, whose masses depend strongly on the functional."}, "notes": ["A carrier's mass is the harmonic mean over directions.", "The distance to the next band is the least at one k-point, among the states within 0.1 eV of the edge.", "In reality an actinide's 5f bands are much changed by spin–orbit coupling and by correlation, which are left out, so the figures for any edge that is made of them are only a rough guide.", "The remaining notes are on the crystal's structure and ground state.", "Few compounds of Pa have been made, so a missing competing phase is likelier than usual.", "With spin–orbit coupling a gap in r²SCAN is usually too narrow, so it needn't be nearer the real one than the gap without."], "caution": "Some of these results are doubtful; see the notes after them.", "values": {"electron_mass_mₑ": 0.26, "electron_masses_by_direction_mₑ": {"along b": 0.22, "at 7° from the normal to the bc plane": 0.27, "at 7° from c": 0.31}, "electron_density_of_states_mass_mₑ": 0.25, "effective_density_of_conduction_states_at_300_K_per_cm3": 3.1e+18, "conduction_bottom_at": "Γ", "distance_to_the_next_conduction_band_eV": 2.6, "hole_mass_mₑ": 0.87, "hole_masses_by_direction_mₑ": {"along b": 0.3, "at 9° from the normal to the bc plane": 8.8, "at 9° from c": 27}, "hole_density_of_states_mass_mₑ": 4.1, "effective_density_of_valence_states_at_300_K_per_cm3": 2.1e+20, "valence_top_at": "Γ", "distance_to_the_next_valence_band_eV": 0.11}, "structure": {"cell": {"a": 10.515, "b": 4.441, "c": 6.442, "beta": 109.41}, "sites": [["Mg", "2a", 0, 0, 0], ["Mg", "4i", 0.2999, 0, 0.1617], ["Mg", "4i", 0.315, 0, 0.6421], ["Pa", "2c", 0, 0, 0.5], ["N", "2d", 0, 0.5, 0.5], ["N", "4i", 0.1561, 0, 0.3185], ["N", "4i", 0.1679, 0, 0.8336]], "relaxed_in": "r²SCAN", "starting_structure": "a calculated one from the Alexandria database"}, "ground_state": {"method": "r²SCAN", "program": "dft", "energy_above_hull_meV_per_atom": 69, "magnetic_order": "none"}, "notes_on_the_results": {"notes": ["Spin–orbit coupling may invert these bands, which would make these masses false.", "The gap of these bands, 0.14 eV, is well under HSE06's with spin–orbit coupling, 0.50, so a light band's mass is probably too light.", "The remaining notes are on the crystal's structure and ground state.", "In r²SCAN, a gap as narrow as this crystal's is often half the real one, or less.", "Spin–orbit coupling takes the ground state's density of states at the Fermi level from 0.00 to 0.02 per eV per atom."]}, "run_times": {"this_property": ["r²SCAN single point with band energies, 5 runs (11 atoms, 200 k-points): from 7 s (bands at 109 k-points) to 15 s (bands at 320 k-points) on 16 vCPUs (Intel Xeon), summing to 52 s.", "r²SCAN single point with band energies (11 atoms, 200 k-points, bands at 1 k-point): 15 s on 4 vCPUs (Intel Xeon).", "BoltzTraP2, band interpolation and Boltzmann transport (11 atoms, 3 bands, 619 irreducible k-points): 7 s on 4 vCPUs (AMD EPYC).", "Together these used 15 vCPU-minutes."]}}